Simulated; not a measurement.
{"formula": "Zn2GeO4", "space_group": "R-3", "property": "the gap and the moments in a hybrid functional", "method": {"name": "a hybrid functional, starting from the crystal as relaxed in r²SCAN", "program": "dft", "settings": {"hybrid": "B3LYP"}, "run_in": "B3LYP", "as_run": ["The DFT code calculated the crystal as relaxed in r²SCAN, with no atom moved, in B3LYP, which has 20% exact exchange at every range, with parameters fitted to molecules."], "in_general": "Bands and any moments are made self-consistent in the hybrid from the ground state's magnetic order, with atoms held and without spin–orbit coupling. The less a crystal screens, the more exact exchange it needs. In our tests against 125 nonmagnetic solids' measured gaps, HSE06 was mostly nearer where PBE0 gave under 5 eV, which averaged 0.5 too wide. PBE0 was nearer above. Beyond 6.5 eV both fell short. The DFT code gives the levels and the moments, and our own scripts find the band edges among them."}, "notes": ["The DFT code calculated the crystal as relaxed in r²SCAN, with no atom moved, in B3LYP, which has 20% exact exchange at every range, with parameters fitted to molecules."], "structure": {"cell": {"a": 14.249, "c": 9.516}, "sites": [["Zn", "18f", 0.0215, 0.2117, 0.0843], ["Zn", "18f", 0.0243, 0.2152, 0.4172], ["Ge", "18f", 0.0196, 0.2143, 0.7498], ["O", "18f", 0.0027, 0.3279, 0.7485], ["O", "18f", 0.0842, 0.2088, 0.9037], ["O", "18f", 0.0877, 0.2106, 0.5976], ["O", "18f", 0.1015, 0.2142, 0.2501]], "relaxed_in": "r²SCAN", "starting_structure": "a measured one from the Crystallography Open Database"}, "values": {"band_gap_by_B3LYP_in_eV": 4.33}, "notes_on_the_results": {"notes": ["Band gap (B3LYP): 4.33 eV, direct, at Γ. r²SCAN's own gap is 2.73 eV, and direct."]}, "run_times": {"this_calculation": ["B3LYP single point with band energies (42 atoms, 3×3×3 k-mesh, bands at 3 k-points): 42 s on 32 vCPUs (AMD EPYC)."]}}